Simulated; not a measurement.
{"formula": "CaSnO3", "space_group": "R-3", "property": "point defect", "of": {"defect": "O vacancy"}, "method": {"name": "HSE06 supercell at one k-point, with the atoms held where r²SCAN left them after a search in PBEsol, and corrected for its size", "program": "VASP 6.6.1, with our DFT code for the band gap and the permittivities, and pydefect 0.10.1 for the correction", "known_error": "Seven anion vacancies' levels were 0.5 eV from measured ones on average."}, "notes": ["Charges from +2 to 0 were calculated, in a supercell of 60 atoms whose images lie 9.8 Å apart. There, at one mean-value k-point, away from Γ, VASP relaxed six defect structures with PBEsol, and then, with r²SCAN, the best at each charge that the defect held. A relaxation stops, often at its first step in the second functional, once it is predicted to gain under 4 meV more in the first or 8 meV in the second, and that gain is counted. One that runs out of steps may have up to 50 meV left. The size correction (after Kumagai and Oba) uses a static permittivity of 10.1.", "VASP then ran HSE06 on three of the defect's structures and on the perfect cell, with the atoms held. Those are the states that were stable in r²SCAN or might become so, and the hybrid hasn't tested any other charge. The valence-band top is the perfect cell's highest level, moved by r²SCAN's step from its k-point to the true top, and the gap of 4.8 eV is HSE06's by our DFT code. These values leave out spin–orbit coupling, which hardly changes the ground state's gap.", "The remaining notes are on the crystal's structure and ground state.", "A real form can lie above another if it is made at high pressure or temperature. DFT can also misrank two forms, as r²SCAN puts rutile above anatase, and hcp Co above bcc.", "The gap in r²SCAN is typically 20 to 30% too narrow, by our tests."], "caution": "Some of these results are doubtful; see the notes after them.", "values": {"host_band_gap_eV": 4.79, "stable_charges": [2, 1, 0], "further_charges_may_be_stable": true, "transition_levels": [{"charges": "+2/+1", "above_valence_band_eV": 2.76, "below_conduction_band_eV": 2.04}, {"charges": "+1/0", "above_valence_band_eV": 2.93, "below_conduction_band_eV": 1.87}]}, "structure": {"cell": {"a": 5.502, "c": 15.3}, "sites": [["Ca", "6c", 0, 0, 0.1376], ["Sn", "6c", 0, 0, 0.3456], ["O", "18f", 0.0195, 0.3885, 0.924]], "relaxed_in": "r²SCAN", "starting_structure": "a measured one from the Crystallography Open Database"}, "ground_state": {"method": "r²SCAN", "program": "our DFT code", "energy_above_hull_meV_per_atom": 13, "magnetic_order": "none"}, "notes_on_the_results": {"notes": ["As the Fermi level rises through the gap, the defect's charge goes from +2 to +1, then 0. (+2/+1) lies 2.76 eV above the valence-band top and 2.04 eV below the conduction-band bottom. (+1/0) lies 2.93 eV above the valence-band top and 1.87 eV below the conduction-band bottom. No negative state was found to be stable in the gap.", "Counting from the valence-band top, the study from r²SCAN's energies, in the same gap, has (+2/+1) at 2.62 eV; (+1/0) at 2.88 eV.", "At a charge of +2, its 2 nearest Sn (at first 2.06 to 2.12 Å away) move about 0.25 Å outwards, and its 2 nearest Ca (at first 2.29 to 2.46 Å away) move about 0.2 Å outwards. At a charge of +1, with one unpaired electron and 50% of the atoms' spin on one Sn and one O, its 2 nearest Sn (at first 2.06 to 2.12 Å away) move about 0.05 Å outwards, and its 2 nearest Ca (at first 2.29 to 2.46 Å away) move about 0.1 Å outwards. At a charge of 0, its 2 nearest Sn (at first 2.06 to 2.12 Å away) move by up to 0.2 Å inwards, and its 2 nearest Ca (at first 2.29 to 2.46 Å away) move about 0.05 Å outwards.", "No run was made at a negative charge, since the search stops where PBEsol shows no level of the defect's own for more electrons, so such a state isn't ruled out.", "The charge +1 is stable by only 0.09 eV, which is within this method's error, so it may not be stable at all. HSE06 often makes so wide a gap too narrow, by a few tenths of an eV or, in the widest, by over 2 eV, so levels may lie further from one edge or both than is given, and one just inside the true gap may be missed.", "The remaining notes are on the crystal's structure and ground state.", "The crystal lies 13 meV per atom above another structure of this formula, a measured one (COD 9015404) in space group Pnma."]}, "run_times": {"this_property": ["Our DFT code, HSE06 single point with band energies (10 atoms, 50 k-points, bands at 2 k-points): 24 s on 16 vCPUs (AMD EPYC).", "Our DFT code, r²SCAN single point with band energies (10 atoms, 196 k-points, bands at 4 k-points): 8 s on 4 vCPUs (AMD EPYC).", "Our DFT code, r²SCAN DFPT Γ-point phonons, permittivity and Born charges with their ground state (10 atoms, 4×4×4 k-mesh, further k-points of its own for the field's response): 13 s on 16 vCPUs (AMD EPYC).", "pydefect, finite-size charge corrections, 8 runs: 1 to 2 s each on 4 vCPUs (AMD EPYC), summing to 15 s.", "Its runs, timed or not, include those on the perfect crystal, and the semilocal search for the defect's structures."]}}